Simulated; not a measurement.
{"formula": "Ti5CuSb2", "space_group": "I4/mcm", "property": "orbital make-up of the electronic states", "method": {"name": "r²SCAN, with Löwdin's projections of the states", "program": "our DFT code", "known_error": "In our tests on 61 crystals, our DFT code and VASP agreed within 0.05 eV on a centre and 1 point on a share nine times in ten, but another choice of orbitals often changes a share by 10 to 60% of itself, and typically moves a centre by 0.1 eV, or by 0.3 for an early metal's d and 0.7 for a metal's p."}, "notes": ["Our DFT code projects the states on free atoms' orbitals, made orthogonal by Löwdin's method, and our own script averages over energy, so counts and shares are approximate.", "A shell's centre is the mean energy of the middle 80% of its filled states, over all its element's atoms, and its marks are the means around their 10% and 90% points. Its count includes its share of the bonds, so a formally empty shell has one too.", "Energies are from the Fermi level, and states are counted down to −12 eV, or −17 for Ti 3d, Sb 5s and Sb 5p. A shell may have gaps between its marks, so its centre is a mean and needn't be a level. Weight in a distant band can pull a mark far out, and the centre too.", "Densities of states are of both spins, and are converged to about 5%, except beside narrow peaks and in dips. Those at the Fermi level are averaged over about 0.1 eV, so beside a steep edge they take in its tail.", "The rest of the states lies in shells that aren't named, such as most elements' outer s, or in no orbital, as between the atoms. Most metals' empty p shells aren't projected on, so their neighbours' counts and shares take in part of that weight.", "These states are calculated without spin–orbit coupling, which would split Sb 5p."], "caution": "The crystal's structure or ground state is in some doubt; see the notes after the results.", "values": {"filled_shells": {"Ti 3d": {"electrons_per_atom": 3.0, "centre_eV": -1.37, "lower_mark_eV": -4.2, "upper_mark_eV": -0.2}, "Cu 3d": {"electrons_per_atom": 9.6, "centre_eV": -3.38, "lower_mark_eV": -4.0, "upper_mark_eV": -2.5}, "Sb 5s": {"electrons_per_atom": 1.5, "centre_eV": -10.44, "lower_mark_eV": -11.3, "upper_mark_eV": -7.8}, "Sb 5p": {"electrons_per_atom": 3.8, "centre_eV": -3.81, "lower_mark_eV": -5.5, "upper_mark_eV": -2.1}}, "states_at_the_fermi_level_per_eV_per_atom": 0.81, "mean_states_per_eV_per_atom_in_ranges_from_the_fermi_level": {"−1.5 to 0 eV": 1.03, "−0.3 to 0 eV": 1.09, "0 to 0.3 eV": 0.76, "0 to 1.5 eV": 0.88}, "shares_at_the_fermi_level_percent": {"Ti 3d": 86, "Cu 3d": 3, "Sb 5p": 2, "the rest": 9}, "states_at_the_fermi_level_per_eV_per_atom_of_its_element": {"Ti 3d": 1.11, "Cu 3d": 0.19, "Sb 5s": 0.008, "Sb 5p": 0.059}}, "structure": {"cell": {"a": 10.418, "c": 5.123}, "sites": [["Ti", "4b", 0, 0.5, 0.25], ["Ti", "16k", 0.0735, 0.2135, 0], ["Cu", "4a", 0, 0, 0.25], ["Sb", "8h", 0.1641, 0.6641, 0]], "relaxed_in": "r²SCAN", "starting_structure": "a calculated one from the Materials Project"}, "ground_state": {"method": "r²SCAN", "program": "our DFT code", "energy_above_hull_meV_per_atom": 17, "magnetic_order": "antiferromagnetic"}, "notes_on_the_results": {"notes": ["Within 1.5 eV of the Fermi level the density of states, per eV and atom and averaged over about 0.1 eV, is highest (1.52) at −0.35 eV. It stays above half of that from −1.03 to +0.23 eV. Within 1.5 eV of the Fermi level it is lowest (0.57) at the lower end of that range.", "The remaining notes are on the crystal's structure and ground state.", "DFT often gives a metal weak moments that the real one lacks, so this one's may not be real."]}, "run_times": {"this_property": ["Our DFT code, r²SCAN single point with density of states (32 atoms, 112 k-points, 637-point k-mesh for the density of states, spin-polarised): 2.6 min on 16 vCPUs (AMD EPYC)."]}}